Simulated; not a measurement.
{"formula": "Ba3AuIn3", "space_group": "C2/m", "property": "orbital make-up of the electronic states", "method": {"name": "r²SCAN, with Löwdin's projections of the states", "program": "our DFT code", "known_error": "In our tests on 61 crystals, our DFT code and VASP agreed within 0.05 eV on a centre and 1 point on a share nine times in ten, but another choice of orbitals often changes a share by 10 to 60% of itself, and typically moves a centre by 0.1 eV, or by 0.3 for an early metal's d and 0.7 for a metal's p."}, "notes": ["Our DFT code projects the states on free atoms' orbitals, made orthogonal by Löwdin's method, and our own script averages over energy, so counts and shares are approximate.", "A shell's centre is the mean energy of the middle 80% of its filled states, over all its element's atoms, and its marks are the means around their 10% and 90% points. Its count includes its share of the bonds, so a formally empty shell has one too.", "Energies are from the Fermi level, and states are counted down to −12 eV, or −17 for Ba 5p, In 5s and In 5p. A shell may have gaps between its marks, so its centre is a mean and needn't be a level. Weight in a distant band can pull a mark far out, and the centre too.", "Densities of states are of both spins, and are converged to about 5%, except beside narrow peaks and in dips. Those at the Fermi level are averaged over about 0.1 eV, so beside a steep edge they take in its tail.", "The rest of the states lies in shells that aren't named, such as most elements' outer s, or in no orbital, as between the atoms. Most metals' empty p shells aren't projected on, so their neighbours' counts and shares take in part of that weight.", "The empty d shell of Ba is projected on for the shares, and not for the counts.", "The d shell of Ba is wide enough to take in part of the neighbours' states, so its weight at the Fermi level can be too high.", "These states are calculated without spin–orbit coupling, which would split Au 5d, Ba 5p and In 5p."], "structure": {"cell": {"a": 13.367, "b": 4.44, "c": 17.666, "beta": 105.76}, "sites": [["Ba", "4i", 0.0057, 0, 0.3896], ["Ba", "4i", 0.1204, 0, 0.9228], ["Ba", "4i", 0.2314, 0, 0.2393], ["Au", "4i", 0.3114, 0, 0.6259], ["In", "4i", 0.3072, 0, 0.4594], ["In", "4i", 0.4046, 0, 0.9219], ["In", "4i", 0.4837, 0, 0.7696]], "relaxed_in": "r²SCAN", "starting_structure": "a calculated one from the Alexandria database"}, "values": {"filled_shells": {"Ba 5p": {"electrons_per_atom": 6.0, "centre_eV": -14.12, "lower_mark_eV": -14.5, "upper_mark_eV": -13.9}, "Au 5d": {"electrons_per_atom": 9.7, "centre_eV": -4.56, "lower_mark_eV": -5.2, "upper_mark_eV": -3.9}, "In 5s": {"electrons_per_atom": 1.5, "centre_eV": -5.01, "lower_mark_eV": -6.9, "upper_mark_eV": -2.2}, "In 5p": {"electrons_per_atom": 2.7, "centre_eV": -1.48, "lower_mark_eV": -6.2, "upper_mark_eV": -0.2}}, "states_at_the_fermi_level_per_eV_per_atom": 0.65, "mean_states_per_eV_per_atom_in_ranges_from_the_fermi_level": {"−1.5 to 0 eV": 0.7, "−0.3 to 0 eV": 0.82, "0 to 0.3 eV": 0.5, "0 to 1.5 eV": 0.76}, "shares_at_the_fermi_level_percent": {"In 5p": 52, "Ba 5d": 35, "Au 5d": 2, "In 5s": 2, "the rest": 8}, "states_at_the_fermi_level_per_eV_per_atom_of_its_element": {"Ba 5d": 0.54, "Au 5d": 0.1, "In 5s": 0.031, "In 5p": 0.79}}, "ground_state": {"method": "r²SCAN", "program": "our DFT code", "energy_above_hull_meV_per_atom": 74, "magnetic_order": "none"}, "notes_on_the_results": {"notes": ["Within 1.5 eV of the Fermi level the density of states, per eV and atom and averaged over about 0.1 eV, is highest (1.28) at +1.05 eV. It stays above half of that from +0.73 to +1.43 eV. Within 1.5 eV of the Fermi level it is lowest (0.31) at the lower end of that range."]}, "run_times": {"this_property": ["Our DFT code, r²SCAN single point with density of states, 2 runs (14 atoms, 9×9×9 k-mesh, 16×16×16 k-mesh for the density of states): 5.3 to 5.4 min each on 16 vCPUs (AMD EPYC).", "Of these, the runs added for the analysis of the shells (methods run: r²SCAN) used 86 vCPU-minutes.", "Of these, the runs added for the analysis of the Fermi level (methods run: r²SCAN) used 86 vCPU-minutes.", "A calculation may also rest on runs that weren't added for it."]}}